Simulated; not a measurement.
{"step": "CH2CH* → CH2* + CH*", "face": "TiSi(210)", "about": "Part of a network of reactions for the thermal atomic layer deposition of TiSi on itself. The slab was cut from the crystal at rev-vdW-DF2's lattice (a = 6.520, b = 3.632, c = 4.994 Å), and is 8.2 Å thick, with its lowest 56% of atoms held and Si outermost. In rev-vdW-DF2 it had the lowest surface energy of 38 endings of 9 low-index faces that aren't polar, each in its smallest cell, at chemical potentials midway between those of the film's equilibria with its two neighbouring solids. In rev-vdW-DF2's tests of this slab with Cl, CO and an adatom, a finer k-mesh than the energies' moved an energy of adsorption by up to 0.005 eV (0.3%), a wider cell (where the site was the same) by 0.006 eV (0.4%), and more held layers by 0.03 eV (1.6%), where the percentages are of those energies' mean size.", "method": "Plane-wave PAW DFT in our DFT code. rev-vdW-DF2 made the structures and vibrations, from starts that learned potentials proposed, and r²SCAN+rVV10, optB88-vdW and RPBE are single points on those structures. optB88-vdW is close kin to rev-vdW-DF2, so their agreement shows little, and RPBE has no dispersion, so it binds large fragments too weakly. A star marks what is adsorbed. Each fragment is alone in its cell on a clean face, where a film that grows is crowded and rough. Energies are electronic, with no zero-point energy unless they say so. The slab is Ti32Si32, with its lowest 36 atoms held, in a cell of 0.97 nm² by 25 Å, with a dipole correction. Its k-mesh is 2×2 shifted for structures and 3×3 shifted for energies, which are extrapolated from a Gaussian smearing of 0.2 eV. Each energy had a search for lower electronic states. rev-vdW-DF2's also tested for a magnet, and the other methods have spin only where it found one. Wavenumbers are with the slab held still, so by the reduced mass the stretch of a bond to one of its atoms is too low, by up to about half where that atom is much the lighter. Reactants and products are each at their lowest found, and apart, from runs that aren't among those timed here. Atoms count as bonded within 1.22 times the sum of their covalent radii plus 0.1 Å, and hollows of different stacking aren't told apart.", "search": "The learned potential PET-MAD began 18 scans and 40 guesses with the bonds half made, and refined the lowest, which it also tried at 24 other places. Another learned potential climbed from 32 copies of the lowest tops. DFT tried 4 of the lowest paths, and a lower one may exist. Moves between sites and conformers are taken to be faster than the step. One calculator jumped between all these structures, which is the likely cause of any warning on its trajectory's energy.", "known_errors": ["Against 15 barriers of small molecules on Ru, Rh, Ir and NiAl, derived from measurements (three are those of functionals that match molecular beams, one of them RPBE), the mean absolute error was 0.41 eV (46% of the mean size) in rev-vdW-DF2, 0.50 (55%) in r²SCAN+rVV10, 0.35 (39%) in optB88-vdW and 0.16 (18%) in RPBE. On average rev-vdW-DF2 put the 7 from the gas 0.56 eV (77%) too low, the 5 splittings on the surface 0.29 eV (31%) too low and the 3 recombinations 0.28 eV (22%) too high. In rev-vdW-DF2, 29 differences between them of over 0.2 eV (0.87 on average) were 58% off, and 86% had the right sign. So rev-vdW-DF2 missed our pass mark (0.2 eV and 25%, with differences under 50% off and 85% right in sign). RPBE met it. Trends between faces are barely tested. No measured case had a halogen, a precursor or a large ligand, or was on Mo or a silicide.", "A random 162 steps were searched again on PET-MAD alone, about three times as hard and from another seed. In rev-vdW-DF2 its top was over 0.1 eV lower (about 14% of a typical barrier) in 24, and that much higher in 11. Only 10 of the lower ones were converged saddles that lead to the products, and those were at most 0.5 eV lower.", "As a test of the program alone, VASP made r²SCAN+rVV10 single points on the same structures for 1099 steps of smaller fragments without spin. Its barriers differed from our DFT code's by a mean 0.004 eV (0.6% of their mean size), and by at most 0.03."], "outcome": "The top is a saddle that was converged on DFT's forces, with a negative curvature along its mode. DFT relaxations from its two sides gave the structures before and after it. Those could stop at 0.05 eV/Å, so either may be a shelf and no true minimum.", "top_above_the_reactants_eV": {"rev-vdW-DF2": 1.48, "r²SCAN+rVV10": 1.58, "optB88-vdW": 1.51, "RPBE": 1.55, "range": "0.10 eV, 7% of their mean size (0.10 eV without RPBE)"}, "reaction_energy_eV": {"rev-vdW-DF2": 0.16, "r²SCAN+rVV10": 0.08, "optB88-vdW": 0.15, "RPBE": 0.26, "range": "0.18 eV, 111% of their mean size (0.08 eV without RPBE)", "signs": "agree"}, "rates": {"about": "By transition-state theory, at kT/h over the highest in free energy of the top and the two sides, with no tunnelling, diffusion or count of equivalent paths. Where two fragments meet, a constant is per site, and is to be multiplied by both coverages. The adsorbate's atoms vibrate harmonically on a rigid slab, with imaginary modes and those under 50 cm⁻¹ raised to that, which understates the entropy of what is loosely bound.", "°C": [200, 300, 400], "forward": {"rev-vdW-DF2_zero_point_change_to_the_top_eV": -0.09, "rev-vdW-DF2_prefactor_over_the_top_at_300_°C_per_s": "7.6e+12", "log10_rate_constant_per_s": {"rev-vdW-DF2": [-2.0, 0.7, 2.5], "r²SCAN+rVV10": [-3.0, -0.2, 1.8], "optB88-vdW": [-2.3, 0.4, 2.3], "RPBE": [-2.7, 0.1, 2.0], "range": [1.0, 0.9, 0.7], "range_without_RPBE": [1.0, 0.9, 0.7]}}, "backward": {"rev-vdW-DF2_zero_point_change_to_the_top_eV": 0.02, "rev-vdW-DF2_prefactor_over_the_top_at_300_°C_per_s": "7.0e+12", "log10_rate_constant_per_s": {"rev-vdW-DF2": [-1.5, 1.0, 2.8], "r²SCAN+rVV10": [-3.3, -0.4, 1.5], "optB88-vdW": [-1.8, 0.8, 2.6], "RPBE": [-1.0, 1.4, 3.1], "range": [2.3, 1.8, 1.6], "range_without_RPBE": [1.8, 1.4, 1.3]}}}, "in_rev-vdW-DF2": {"apart": {"CH2CH*": "C to 1 Si and 2 Ti; H to 1 Ti; C to 1 Ti", "CH2*": "C to 1 Si and 2 Ti", "CH*": "C to 1 Si and 2 Ti"}, "along_the_path": {"before": {"eV_against_the_top_on_the_structures_mesh": -1.34, "parting_C1–C3_Å": 1.41, "bonded": "C to 1 Si and 2 Ti; H to 1 Ti; C to 1 Ti"}, "top": {"eV_against_the_top_on_the_structures_mesh": 0.0, "parting_C1–C3_Å": 2.08, "bonded": "C to 1 Si and 2 Ti (×2)"}, "after": {"eV_against_the_top_on_the_structures_mesh": -1.09, "parting_C1–C3_Å": 3.23, "bonded": "C to 1 Si and 2 Ti (×2); H to 1 Ti"}}, "at_the_top": {"bonds_to_the_slab_Å": {"C1–Si(s)": [1.86], "C1–Ti(s)": [2.15, 2.3], "C3–Ti(s)": [2.17, 2.55], "C3–Si(s)": [2.18]}, "own_bonds_Å": {"C1–H2": 1.1, "C3–H4": 1.1, "C3–H5": 1.13}, "bader_charge_e": -1.85, "bader_charges_e": {"C1": -1.28, "H2": 0.05, "C3": -0.65, "H4": 0.05, "H5": -0.03}, "work_function_eV": {"clean": 4.59, "with_it": 4.23}, "d_band_centre_of_the_bonded_atoms_when_clean_eV": 1.03, "largest_move_of_a_slab_atom_Å": 0.23, "wavenumbers_cm-1": "511i 166 265 410 462 553 600 628 757 861 942 1348 2672 3001 3017", "structure_Å": "C1 0.00 0.00 0.91; H2 -0.31 -0.14 1.95; C3 1.74 -1.11 1.10; H4 1.42 -1.67 1.99; H5 2.51 -0.38 1.47; Ti(s) 0.77 -0.99 -0.84; Ti(s) -1.92 0.24 -0.33; Si(s) 0.21 1.68 0.13; Ti(s) 3.83 -0.81 -0.33; Si(s) 2.30 -2.91 0.01"}}, "run_times": ["a search for a fragment's poses with the learned potential PET-MAD (69 atoms): 147 s on 16 vCPUs (AMD EPYC).", "a search for a step's saddles with the learned potential PET-MAD (69 atoms): 432 s on 16 vCPUs (Intel Xeon).", "rev-vdW-DF2 search for a saddle and its ends in our DFT code, with the learned potential PET-MAD choosing the steps, 2 runs (69 atoms): 630 to 944 s each on 16 vCPUs (Intel Xeon).", "rev-vdW-DF2 relaxation of a slab in our DFT code (64 atoms): 52 s on 16 vCPUs (Intel Xeon).", "rev-vdW-DF2 single point on a slab in our DFT code, with a search for lower electronic states, 3 runs (64 to 69 atoms): 60 to 369 s each on 16 vCPUs (AMD EPYC, Intel Xeon).", "r²SCAN+rVV10 single point on a slab in our DFT code, with a search for lower electronic states, 2 runs (64 to 69 atoms): 346 to 374 s each on 16 vCPUs (Intel Xeon).", "optB88-vdW single point on a slab in our DFT code, with a search for lower electronic states, 2 runs (64 to 69 atoms): 60 to 72 s each on 16 vCPUs (AMD EPYC, Intel Xeon).", "RPBE single point on a slab in our DFT code, with a search for lower electronic states, 2 runs (64 to 69 atoms): 32 to 53 s each on 16 vCPUs (Intel Xeon).", "searches for saddles and their ends with a learned potential, and not DFT (69 atoms): 14 s on one shared H100.", "rev-vdW-DF2 force constants of an adsorbate by finite differences in our DFT code (69 atoms): 541 s on 16 vCPUs (Intel Xeon)."]}